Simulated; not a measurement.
{"formula": "C8H5Br3FNO", "space_group": "P-1", "property": "electric field gradients and quadrupole couplings", "method": {"name": "r²SCAN+rVV10", "program": "dft", "known_error": "In our tests on 74 crystals, 83 quadrupole couplings of various elements lay typically 10% from the measured ones, and within 25% four times in five, though small ones can be far off."}, "notes": ["The gradients are for atoms at rest. Vzz is the tensor's principal value of largest size. A coupling is the size of eQVzz/h, for the isotope's tabulated quadrupole moment Q (Stone, IAEA, INDC(NDS)-0833, 2021). A site's number counts its element's sites in the structure's order.", "Our tests had no ²H, and no ¹⁴N in a molecule. Where water or a CH₃, NH₃ or NH₄ group turns, a measured coupling is an average, and can be far smaller.", "The remaining notes are on the crystal's structure and ground state.", "In a crystal of molecules, the gap in r²SCAN+rVV10 was typically 35 to 45% narrower than by G₀W₀ in our tests."], "caution": "Some of these results are doubtful; see the notes after them.", "values": {"sites": {"C1": {"Vzz_1e21_V_per_m2": 2.69, "asymmetry": 0.2}, "C2": {"Vzz_1e21_V_per_m2": 4.42, "asymmetry": 0.8}, "C3": {"Vzz_1e21_V_per_m2": 2.35, "asymmetry": 0.29}, "C4": {"Vzz_1e21_V_per_m2": -2.61, "asymmetry": 0.38}, "C5": {"Vzz_1e21_V_per_m2": 2.93, "asymmetry": 0.06}, "C6": {"Vzz_1e21_V_per_m2": 2.76, "asymmetry": 0.55}, "C7": {"Vzz_1e21_V_per_m2": 2.42, "asymmetry": 0.58}, "C8": {"Vzz_1e21_V_per_m2": -2.55, "asymmetry": 0.08}, "H1": {"Vzz_1e21_V_per_m2": 2.88, "asymmetry": 0.07, "isotope": "2H", "quadrupole_coupling_size_MHz": 0.199, "highest_NQR_line_MHz": 0.153}, "H2": {"Vzz_1e21_V_per_m2": 3.43, "asymmetry": 0.21, "isotope": "2H", "quadrupole_coupling_size_MHz": 0.237, "highest_NQR_line_MHz": 0.19}, "H3": {"Vzz_1e21_V_per_m2": 2.85, "asymmetry": 0.05, "isotope": "2H", "quadrupole_coupling_size_MHz": 0.197, "highest_NQR_line_MHz": 0.15}, "H4": {"Vzz_1e21_V_per_m2": 2.88, "asymmetry": 0.07, "isotope": "2H", "quadrupole_coupling_size_MHz": 0.199, "highest_NQR_line_MHz": 0.153}, "H5": {"Vzz_1e21_V_per_m2": 2.89, "asymmetry": 0.04, "isotope": "2H", "quadrupole_coupling_size_MHz": 0.2, "highest_NQR_line_MHz": 0.152}, "O": {"Vzz_1e21_V_per_m2": -14.4, "asymmetry": 0.15, "isotope": "17O", "quadrupole_coupling_size_MHz": 8.94, "highest_NQR_line_MHz": 2.67}, "N": {"Vzz_1e21_V_per_m2": -7.23, "asymmetry": 0.37, "isotope": "14N", "quadrupole_coupling_size_MHz": 3.57, "highest_NQR_line_MHz": 3.01}, "Br1": {"Vzz_1e21_V_per_m2": 82.6, "asymmetry": 0.02, "Vzz_axis": "towards a neighbouring C", "isotope": "79Br", "quadrupole_coupling_size_MHz": 616, "highest_NQR_line_MHz": 308}, "Br2": {"Vzz_1e21_V_per_m2": 85.0, "asymmetry": 0.01, "Vzz_axis": "towards a neighbouring C", "isotope": "79Br", "quadrupole_coupling_size_MHz": 634, "highest_NQR_line_MHz": 317}, "Br3": {"Vzz_1e21_V_per_m2": 85.1, "asymmetry": 0.07, "Vzz_axis": "towards a neighbouring C", "isotope": "79Br", "quadrupole_coupling_size_MHz": 635, "highest_NQR_line_MHz": 318}, "F": {"Vzz_1e21_V_per_m2": 27.2, "asymmetry": 0.12}}}, "structure": {"cell": {"a": 6.144, "b": 8.849, "c": 9.375, "alpha": 84.51, "beta": 91.46, "gamma": 80.8}, "sites": [["C", "2i", 0.0487, 0.0961, 0.2089], ["C", "2i", 0.0621, 0.2599, 0.3944], ["C", "2i", 0.1501, 0.2039, 0.2727], ["C", "2i", 0.1222, 0.7882, 0.5423], ["C", "2i", 0.136, 0.9529, 0.7316], ["C", "2i", 0.2223, 0.8962, 0.608], ["C", "2i", 0.3551, 0.7585, 0.3343], ["C", "2i", 0.3831, 0.6711, 0.1977], ["H", "2i", 0.1147, 0.0508, 0.1125], ["H", "2i", 0.0922, 0.6528, 0.3801], ["H", "2i", 0.2155, 1.0375, 0.7796], ["H", "2i", 0.2945, 0.2452, 0.2304], ["H", "2i", 0.3643, 0.9363, 0.5621], ["O", "2i", 0.4856, 0.8425, 0.3606], ["N", "2i", 0.1876, 0.7257, 0.4158], ["Br", "2i", 0.1089, 0.6175, 0.1221], ["Br", "2i", 0.4064, 0.5164, 0.7456], ["Br", "2i", 0.5017, 0.7993, 0.0492], ["F", "2i", 0.155, 0.3667, 0.4576]], "relaxed_in": "r²SCAN+rVV10", "starting_structure": "a measured one from the Crystallography Open Database"}, "ground_state": {"method": "r²SCAN+rVV10", "program": "dft", "energy_above_hull_meV_per_atom": 301, "magnetic_order": "none"}, "notes_on_the_results": {"notes": ["By Löwdin's projections, Br1's p orbital along the axis of Vzz holds 1.16 electrons, and the two across it 1.94 each on average; Br2's p orbital along the axis of Vzz holds 1.13 electrons, and the two across it 1.94 each on average; Br3's p orbital along the axis of Vzz holds 1.14 electrons, and the two across it 1.94 each on average. These counts move charge from anions to cations, so they compare only between sites with like neighbours, and to about 0.03 electron. In our tests such counts followed large changes of a gradient, but not always those of about 10%.", "Where the asymmetry is near 1, Vzz's sign and axis say little.", "The remaining notes are on the crystal's structure and ground state.", "Its volume ends 7% smaller than in the measured structure from which it began. The calculation leaves out thermal and zero-point expansion."]}, "run_times": {"this_property": ["r²SCAN+rVV10 single point with electric field gradients (38 atoms, 84 k-points): 24 s on 16 vCPUs (Intel Xeon).", "r²SCAN+rVV10 single point (38 atoms, 84 k-points): 34 s on 16 vCPUs (Intel Xeon).", "Together these used 15 vCPU-minutes."]}}